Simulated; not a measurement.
{"title": "On Fe(110) with an adatom, one Fe atom takes 2 Cl and then 2 N₂H₄", "sort": "ligands on a metal's adatom", "process": "A model of a step in thermal atomic layer etching. Materials and reagents are varied systematically, so this pair needn't be a known or workable etch.", "surface": "Fe(110) with an adatom. The reacting atom is the added Fe. It starts with 4 Fe as neighbours.", "notation": "Each energy is that of its equation's right side less the left, so it's negative where energy is released. What isn't in square brackets is a gas.", "series": [{"series": "On metals with an adatom, a metal atom takes 2 Cl and then 2 N₂H₄", "what_changes": "the surface", "here": "Fe(110) with an adatom"}, {"series": "On Fe(110) with an adatom, one Fe atom takes 2 Cl and then 2 of a neutral base", "what_changes": "the ligand", "here": "N₂H₄"}, {"series": "On Fe(110) with an adatom, one Fe atom takes 2 Cl and then one N₂H₄ after another", "what_changes": "their number", "here": 2}], "method": {"slab": "The slab was cut from the crystal at r²SCAN+rVV10's lattice, with 3 atomic layers, of which the lowest is held at the bulk's places. One further atom sits where the crystal would go on. For this record DFT relaxed all but the 25 held atoms of the slab's 76 (Fe₇₆), in a periodic cell of 14.27 by 12.36 Å at 55° (1.44 nm²) that is 25 Å high.", "dft": "Plane-wave PAW DFT in our DFT code, with a cutoff of 570 eV (around which the plane waves fade out), a 3×3 mesh of k-points centred on Γ, Gaussian smearing of 0.1 eV and a dipole correction. Each gas is one molecule in a box, at the same cutoff. Structures were converged on r²SCAN+rVV10's own forces, to 0.03 eV/Å unless a doubt says otherwise, by our optimiser, in which a learned potential only chooses the next point. Each energy is then a single point with a search for lower electronic states, magnetic ones included. That search keeps the metal's magnetic order.", "search": "Each changed surface was searched with the potential PET-MAD-S 1.6, learned from r²SCAN without spin, with D3(BJ) added, in 192 relaxations from random starts, short hot dynamics and ligands placed anew. The lowest forms were then annealed and ranked again by a second learned potential, for further starts. Only forms in which every ligand is whole and bonded to the reacting atom, and no other metal atom has moved by over 1.6 Å, were counted. Each ligand also had to be no more than 0.3 Å further from the adatom than from the terrace. Molecules' shapes and spins were searched with the learned potential OrbMol-v2. DFT relaxed the lowest one or few of each, and its own lowest is given. A lower form may exist.", "crystal": "The bulk crystal is Fe in the space group Im-3m, relaxed in r²SCAN+rVV10, with a 23×23×23 mesh of k-points."}, "known_errors": ["This sort of step hasn't been checked against measurements on surfaces.", "A search with twice the effort and another seed led DFT to a form of one of the changed surfaces over 0.1 eV lower in 11 of 46 repeated cases (by up to 1.33 eV). Those repeats were made without any deeper search. On halides, slabs with 1.5 to 2.1 times the atoms changed 12 cases' energies by 0.076 eV on average (2.1% of their mean size), and by at most 0.22. VASP, on the same structures and where it found the same total moments, changed 26 cases' energies by 0.035 eV on average (1.3% of their mean size), and by at most 0.18. A finer k-mesh changed 24 cases' energies by 0.007 eV on average (0.2% of their mean size), and by at most 0.08.", "Molecules and crystals passed our check of the changes between like cases, against measured or tabulated enthalpies, which include the vibrations that these energies lack. r²SCAN+rVV10's mean errors, with their shares of the enthalpies' mean size, were 0.17 eV (5%) for 19 sublimations of halides, 0.10 eV (9%) for 13 gaseous dimers and adducts, 0.31 eV (33%) for 9 gas reactions that each exchange two to four F for Cl (half of it from InF₃ alone) and 0.33 eV (35%) for 4 reactions that form gaseous acetylacetonates. In the first two groups its values mostly lie above the enthalpies. On r²SCAN+rVV10's structures the four shares were 4, 8, 50 and 52% in HSE06-D3(BJ); 11, 10, 39 and 46% in rev-vdW-DF2; 43, 42, 41 and 53% in RPBE; 4, 5, 35 and 24% in ωB97M-V.", "Energies are electronic ones, extrapolated to no smearing, with no zero-point, thermal or entropy terms and no spin–orbit coupling. They hold for this slab and coverage, and the slab's size wasn't varied for this case.", "These are differences between minima. No barrier was calculated, nor any decomposition of the ligands, and each gas is the one written molecule, though some would condense or form larger ones."], "values": [{"quantity": "energy of the whole removal from this site", "definition": "[the starting surface] + 2 HCl + 2 N₂H₄ → [the surface without its Fe atom] + FeCl₂(N₂H₄)₂ + H₂", "eV": {"r²SCAN+rVV10": -2.54, "rev-vdW-DF2": -2.09, "RPBE": -1.79}, "agreement": "The 2 methods with dispersion agree on the sign, and span 0.45 eV, or 18% of r²SCAN+rVV10's value. RPBE, without dispersion, has the same sign as r²SCAN+rVV10."}, {"quantity": "energy of the whole removal from the bulk crystal", "definition": "[one Fe atom's share of the bulk crystal] + 2 HCl + 2 N₂H₄ → FeCl₂(N₂H₄)₂ + H₂", "eV": {"r²SCAN+rVV10": -1.96, "rev-vdW-DF2": -1.25, "RPBE": -1.11}, "agreement": "The 2 methods with dispersion agree on the sign, and span 0.71 eV, or 36% of r²SCAN+rVV10's value. RPBE, without dispersion, has the same sign as r²SCAN+rVV10."}], "notes": ["DFT gave no minimum for the Fe atom with 2 Cl and 1 N₂H₄ on it. As it relaxed the proposed forms, a ligand was no longer bonded to the reacting atom. So the values that need it aren't given.", "DFT gave no minimum for the Fe atom with 2 Cl and 2 N₂H₄ on it. As it relaxed the proposed forms, a ligand was no longer bonded to the reacting atom. So the values that need it aren't given."], "states": {"about": "All of these are r²SCAN+rVV10's, unless a key names another method. An atom's number is its place in the cell, and a bonded neighbour is any atom within about 1.3 times the sum of the covalent radii. Atoms' moments are Hirshfeld's. Where a molecule has no bound empty level, its LUMO is a state of its box. A d band's centre is taken from 10 eV below the Fermi level to 5 eV above. The dipole is the whole cell's, and is positive where its positive end is on top. Numbers differ from state to state. Positions are those of the reacting atom, its ligands and their bonded neighbours, or of the atoms around a vacancy, with the vacuum along +z.", "each": [{"state": "the starting surface", "formula": "Fe₇₆", "bonded_neighbours_Å": {"Fe76": "Fe63 2.33, Fe64 2.33, Fe59 2.61, Fe68 2.61"}, "bonds_that_tie_it_to_the_surface_Å": {"Fe76": [2.33, 2.33, 2.61, 2.61]}, "bader_charges_e": {"Fe76": 0.1}, "moments_muB": {"cell": 213.09, "Fe76": 3.38}, "work_function_eV": 4.7, "d_band_centres_from_the_fermi_level_eV": {"Fe76": -1.51}, "cell's_moment_by_method_muB": {"r²SCAN+rVV10": 213.1, "rev-vdW-DF2": 197.6, "RPBE": 199.4}, "dipole_e_Å": 0.22, "positions_Å": "Fe59 9.99 2.06 10.01; Fe63 8.53 4.04 9.91; Fe64 11.45 4.04 9.91; Fe68 9.99 6.02 10.01; Fe76 9.99 4.03 11.72"}, {"state": "N₂H₄", "formula": "N₂H₄", "other_starts_relaxed_by_dft_lie_higher_by_eV": [0.12], "bader_charges_e": {"N1": -0.69}}, {"state": "the surface without its Fe atom", "formula": "Fe₇₅", "other_starts_relaxed_by_dft_lie_higher_by_eV": [0.0, 0.0, 0.0], "moments_muB": {"cell": 209.74}, "work_function_eV": 4.97, "dipole_e_Å": 0.0}, {"state": "FeCl₂(N₂H₄)₂", "formula": "FeN₄H₈Cl₂", "other_starts_relaxed_by_dft_lie_higher_by_eV": [0.1], "bonded_neighbours_Å": {"Fe1": "N10 2.16, N4 2.16, Cl2 2.20, Cl3 2.20"}, "bader_charges_e": {"Fe1": 1.24, "Cl2": -0.7, "Cl3": -0.7, "N4": -0.76, "N10": -0.76}, "moments_muB": {"molecule": 4.0, "Fe1": 3.54, "Cl2": 0.16, "Cl3": 0.16}, "homo_lumo_gap_eV": {"r²SCAN+rVV10": 1.66}, "positions_Å": "Fe1 7.71 7.99 7.76; Cl2 6.39 6.29 8.23; Cl3 7.98 9.69 6.39; N4 8.14 8.67 9.77; N5 8.44 7.51 10.57; H6 7.43 9.26 10.20; H7 9.00 9.20 9.67; H8 7.69 6.85 10.40; H9 8.45 7.75 11.55; N10 9.76 7.30 7.86; N11 10.60 8.46 8.04; H12 10.07 6.71 7.09; H13 9.80 6.76 8.72; H14 11.57 8.21 7.89; H15 10.32 9.12 7.32"}, {"state": "HCl", "formula": "HCl", "bonded_neighbours_Å": {"H1": "Cl2 1.28"}, "bader_charges_e": {"H1": 0.29, "Cl2": -0.29}}, {"state": "H₂", "formula": "H₂", "bonded_neighbours_Å": {"H1": "H2 0.74"}, "bader_charges_e": {"H1": 0.0, "H2": 0.0}}]}, "run_times": ["r²SCAN+rVV10 relaxation in our DFT code, with the learned potential PET-OMat choosing the steps, 11 runs (75 to 90 atoms): 467 to 4,854 s each on 32 vCPUs (AMD EPYC, Intel Xeon).", "r²SCAN+rVV10 single point in our DFT code, with a search for lower electronic states, 11 runs (75 to 90 atoms): 394 to 1,205 s each on 32 vCPUs (AMD EPYC, Intel Xeon, Intel Xeon 6975P-C).", "rev-vdW-DF2 single point in our DFT code, with a search for lower electronic states, 2 runs (75 to 76 atoms): 413 to 463 s each on 32 vCPUs (Intel Xeon).", "RPBE single point in our DFT code, with a search for lower electronic states, 2 runs (75 to 76 atoms): 270 to 339 s each on 32 vCPUs (AMD EPYC, Intel Xeon).", "search for low forms with the learned potential PET-MAD and D3(BJ), 5 runs (75 to 90 atoms): 829 to 2,132 s each on 16 vCPUs (AMD EPYC, Intel Xeon).", "anneals by molecular dynamics, and relaxations with a learned potential, and not DFT, 3 runs (75 to 90 atoms): 36 to 108 s each on one shared H100.", "search for a molecule's low forms with the learned potential OrbMol-v2, 4 runs (2 to 15 atoms): 9 to 188 s each on 8 vCPUs (AMD EPYC).", "r²SCAN+rVV10 relaxation of a molecule in our DFT code, with the learned potential OrbMol-v2 choosing the steps, 6 runs (2 to 15 atoms): 10 to 446 s each on 16 vCPUs (AMD EPYC, Intel Xeon).", "r²SCAN+rVV10 single point of a molecule in our DFT code, with a search for lower electronic states, 4 runs (2 to 6 atoms): 27 to 37 s each on 8 vCPUs (AMD EPYC).", "rev-vdW-DF2 single point of a molecule in our DFT code, with a search for lower electronic states, 3 runs (2 to 6 atoms): 16 to 45 s each on 8 vCPUs (AMD EPYC).", "RPBE single point of a molecule in our DFT code, with a search for lower electronic states, 3 runs (2 to 6 atoms): 8 to 24 s each on 8 vCPUs (AMD EPYC).", "r²SCAN+rVV10 single point of a molecule in our DFT code, with a search for lower electronic states, 2 runs (15 atoms): 180 to 197 s each on 16 vCPUs (Intel Xeon).", "rev-vdW-DF2 single point of a molecule in our DFT code, with a search for lower electronic states (15 atoms): 69 s on 16 vCPUs (Intel Xeon 6975P-C).", "RPBE single point of a molecule in our DFT code, with a search for lower electronic states (15 atoms): 69 s on 16 vCPUs (Intel Xeon Platinum 8488C).", "r²SCAN+rVV10 single point of the bulk crystal in our DFT code, with a search for lower electronic states (1 atoms): 4 s on 16 vCPUs (AMD EPYC).", "rev-vdW-DF2 single point of the bulk crystal in our DFT code, with a search for lower electronic states (1 atoms): 6 s on 16 vCPUs (AMD EPYC).", "RPBE single point of the bulk crystal in our DFT code, with a search for lower electronic states (1 atoms): 4 s on 16 vCPUs (AMD EPYC)."]}